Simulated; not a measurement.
{"material": "amorphous HfAl₂O₅", "defect": "S in place of O", "method": "These results are calculated by density functional theory, in the hybrid HSE06 unless a key names another functional. The film is modelled by 6 periodic cells, with no surface, which were chosen from 8 for a low energy and a wide gap. First the learned potential PET-MAD-S 1.6 quenched them from the melt at about 70 K/ps, with springs to keep hot anions from pairing. r²SCAN then aged each by keeping whichever of over 100 local disturbances lowered it, and r²SCAN+rVV10 relaxed it to zero stress. Plain r²SCAN then relaxed its atoms once more. Each site is a random O atom of a cell. The film only relaxes about the defect, and isn't melted or annealed with it, so an impurity that was there during growth may be bonded otherwise. Our plane-wave PAW DFT code relaxed each charge at fixed volume and spin, first in r²SCAN (500 eV) from distorted starts and from the neighbouring charges' structures, and then in HSE06 (450 eV) from the best of those, at the k-point (¼, ¼, ¼), with Γ too for the band edges. Spin–orbit coupling and zero-point motion are left out. Charged cells have Kumagai and Oba's correction, and vertical levels that of Gake et al., both in our own code, with the film's dielectric constants from perturbation theory in r²SCAN, at Γ in one to three of its cells.", "known_error": "In our tests, mostly on vacancies, H and main-group guests in oxides and nitrides, a site's thermodynamic level in HSE06 moved by 0.05 eV in VASP at the same structures (root mean square), by 0.2 in a cell four times as large, and by 0.2 with 60% more starts, which moved a mean of six sites by 0.1. Most hardly moved, and a few by 1 eV or more. Those starts moved HSE06's vertical levels by 0.4 eV, and formation energies in both HSE06 and r²SCAN by 0.2, apart from two sites in Si₃N₄. Where we compared them, HSE06's gaps of such cells lay from about 1.5 eV under measured ones (SiO₂ and AlN) to about 1 over (Nb₂O₅), so whether a level near an edge is in a real film's gap isn't settled.", "check_against_measurements": "In HSE06, eleven vertical levels in amorphous oxides were 0.9 eV from measured absorption, photoemission and detrapping energies (root mean square), which misses our bar of 0.6, though an absorption also has the attraction that these leave out. The error in a change was 1.2 eV, against 2.1 for predicting none. HSE06's thermodynamic levels in two silicate glasses failed against redox potentials in melts: under 80% of pairs were in order, and changes were worse than predicting none. A melt compensates each charge and these cells don't, and the errors follow the defect's charge, by about 1 eV for each unit.", "definitions": "A level is the Fermi level at which two relaxed charges are equal in energy, whatever barrier lies between them. A vertical level keeps the atoms of its first charge, and has no attraction between electron and hole. Each method's edges are its own highest filled and lowest empty levels of the same cell with nothing added. They can be tail states, and they and the film's own traps can lie on the miscoordinated atoms that a fast quench leaves. U is the level at which a charge gains an electron less that at which it loses one. It is given only at sites where every carrier is on or beside the defect, so its mean needn't be the difference of the mean levels. A carrier counts as spread if under about half of it lies in a sphere of 15 atoms' volume. So small a cell can't hold a shallow, hydrogen-like state. A state with no unpaired electron is spin-restricted. Each method has its own state of each charge, which is the lowest that it found, except that one with a spread carrier has to be 0.7 eV lower to count, and one with a carrier trapped elsewhere 0.5 eV. Charges that weren't tried can be lower, as the film itself can trap further carriers. A bond is any contact within 0.45 Å of the covalent radii's sum that no third atom bridges at over 80°. Formation energies have the Fermi level at the method's own valence edge, and exchange atoms with orthorhombic S₈ and O₂ molecules. They leave out what the glass itself gained, where undoing the defect shows a gain. An atom's spin or share is that in its Voronoi cell.", "charges_tried": ["+2", "+1", "0", "−1"], "site": "2 of 6", "place_angstrom": [9.57, 8.8, 6.56], "bonds_of_the_O_that_was_there_in_r2scan": "Hf at 2.04, Hf at 2.07, Hf at 2.25 Å", "the_host_cells_atoms_by_number_of_bonds_in_r2scan": {"Al": {"4": 13, "5": 8, "6": 7}, "Hf": {"6": 6, "7": 7, "8": 1}, "O": {"2": 2, "3": 49, "4": 19}}, "structure_before_relaxing_made_from_the_r2scan_host": {"lattice_angstrom": [[10.732, -0.236, -0.228], [-0.23, 10.615, 0.02], [-0.227, 0.023, 10.949]], "positions_angstrom": {"Al1": [4.7, 9.43, 9.65], "Al2": [2.92, 1.14, 8.83], "Al3": [5.49, 3.4, 0.52], "Al4": [5.31, 6.59, 3.25], "Al5": [2.24, 4.52, 8.93], "Al6": [5.73, 9.26, 7.14], "Al7": [6.22, 8.2, 0.74], "Al8": [2.58, 7.55, 4.81], "Al9": [5.25, 9.54, 4.17], "Al10": [9.05, 7.23, 0.06], "Al11": [7.95, 2.32, 3.15], "Al12": [4.5, 2.11, 3.25], "Al13": [7.86, 7.38, 3.32], "Al14": [5.04, 6.18, 6.59], "Al15": [5.91, 1.43, 9.15], "Al16": [9.43, 2.27, 7.7], "Al17": [-0.6, 1.37, 5.15], "Al18": [4.65, 0.27, 1.13], "Al19": [2.67, 4.89, 3.55], "Al20": [5.08, 3.78, 8.22], "Al21": [10.55, 3.86, 3.59], "Al22": [0.62, 2.43, 10.45], "Al23": [8.09, 4.91, 1.52], "Al24": [1.06, 1.83, 2.57], "Al25": [8.66, 4.99, 9.36], "Al26": [5.43, 4.01, 4.84], "Al27": [6.66, 6.83, 8.88], "Al28": [0.74, 5.28, 6.14], "Hf29": [8.53, -0.19, 9.1], "Hf30": [0.55, 10.45, 7.16], "Hf31": [2.9, 3.01, 6.3], "Hf32": [6.69, 1.67, 5.87], "Hf33": [3.79, 6.57, 0.07], "Hf34": [2.6, 7.97, 8.03], "Hf35": [10.46, 7.96, 4.89], "Hf36": [9.47, 9.7, 1.72], "Hf37": [1.23, 9.52, 10.48], "Hf38": [2.37, 10.08, 3.18], "Hf39": [0.43, 5.35, 0.76], "Hf40": [8.85, 2.06, 0.38], "Hf41": [9.8, 7.6, 8.19], "Hf42": [8.47, 5.2, 6.17], "O43": [7.37, 1.32, 10.04], "O44": [5.61, 3.12, 9.79], "O45": [8.56, 1.0, 2.12], "O46": [9.34, 3.96, -0.15], "O47": [6.26, 10.12, 8.63], "O48": [1.96, 6.53, 0.77], "O49": [9.52, 6.05, 1.44], "O50": [4.96, 7.33, 1.59], "O51": [9.13, 8.64, 3.42], "O52": [10.24, 9.81, 8.72], "O53": [1.07, 6.51, 4.94], "O54": [5.51, 7.72, 10.0], "O55": [2.69, 1.59, 3.19], "O56": [4.2, 3.96, 3.42], "O57": [10.38, 6.22, 6.79], "O58": [1.9, 4.11, 4.96], "O59": [4.45, 4.78, 0.48], "O60": [4.18, 9.16, 7.9], "O61": [0.35, -0.11, 5.1], "O62": [10.02, 4.21, 5.24], "O63": [8.95, 3.92, 7.9], "O64": [4.89, 0.15, 2.99], "O65": [1.16, 4.1, 10.24], "O66": [5.64, 5.45, 8.22], "O67": [8.44, 1.53, 4.71], "O68": [5.61, 9.82, 0.44], "O69": [3.46, 6.46, 3.61], "O70": [-0.24, 8.7, 0.62], "O71": [7.01, 5.95, 2.56], "O72": [1.09, 4.65, 2.64], "O73": [3.33, 3.12, 8.55], "O74": [2.4, 1.25, 7.08], "O75": [1.44, 8.68, 6.45], "O76": [8.18, 8.29, 9.41], "O77": [8.15, 6.2, 7.97], "O78": [7.16, 3.35, 1.19], "O79": [6.3, 2.51, 3.73], "O80": [7.91, 8.2, 1.21], "O81": [7.03, 3.76, 5.82], "O82": [0.73, 0.12, 2.37], "O83": [0.29, 2.5, 1.15], "O84": [4.73, 2.02, 1.36], "O85": [9.45, 0.06, -0.01], "O86": [5.92, 10.25, 5.67], "O87": [3.42, 6.95, 6.39], "O88": [2.99, 6.09, 9.05], "O89": [5.65, 2.14, 7.56], "O90": [9.93, 6.18, 9.88], "O91": [-0.16, 1.77, 6.82], "O92": [1.49, 4.33, 7.38], "O93": [4.53, 2.18, 5.2], "O94": [6.24, 8.18, 3.67], "O95": [9.89, 1.83, 9.33], "O96": [4.4, 0.63, 9.7], "O97": [8.98, 3.76, 2.75], "O98": [2.82, 10.04, 1.22], "O99": [1.99, 10.06, 8.61], "O100": [8.11, 1.12, 7.39], "O101": [6.15, 7.59, 7.14], "O102": [7.46, 5.95, 10.43], "O103": [1.76, 1.18, 10.21], "O104": [3.13, 8.56, 10.18], "O105": [1.31, 8.53, 3.74], "O106": [0.9, 7.92, 9.18], "O107": [0.13, 2.37, 3.92], "O108": [3.63, 9.02, 4.52], "O109": [5.69, 5.81, 4.9], "O110": [8.69, 6.62, 4.74], "O111": [4.43, 4.34, 6.48], "S112": [9.57, 8.8, 6.56]}}, "gap_in_hse06_ev": 5.89, "gap_in_r2scan_ev": 4.81, "levels": [{"charges": "+2/+1", "above_valence_edge_in_hse06_ev": 2.59, "below_conduction_edge_in_hse06_ev": 3.29, "above_valence_edge_in_r2scan_ev": 1.58}, {"charges": "+1/0", "above_valence_edge_in_hse06_ev": 1.76, "below_conduction_edge_in_hse06_ev": 4.12, "above_valence_edge_in_r2scan_ev": 1.03}, {"charges": "0/−1", "above_valence_edge_in_hse06_ev": 5.47, "below_conduction_edge_in_hse06_ev": 0.42, "above_valence_edge_in_r2scan_ev": 4.58, "notes_on_hse06": ["Here the spin changes on the atoms beside the S, and hardly on the S itself."]}, {"charges": "+2/0", "above_valence_edge_in_hse06_ev": 2.18, "below_conduction_edge_in_hse06_ev": 3.71, "above_valence_edge_in_r2scan_ev": 1.3}], "vertical_levels": [{"from_charge": "+2", "to_charge": "+1", "above_valence_edge_in_hse06_ev": 5.74, "below_conduction_edge_in_hse06_ev": 0.15}, {"from_charge": "+1", "to_charge": "0", "above_valence_edge_in_hse06_ev": 3.31, "below_conduction_edge_in_hse06_ev": 2.57}, {"from_charge": "0", "to_charge": "+1", "above_valence_edge_in_hse06_ev": 0.38, "below_conduction_edge_in_hse06_ev": 5.51}, {"from_charge": "−1", "to_charge": "0", "above_valence_edge_in_hse06_ev": 3.89, "below_conduction_edge_in_hse06_ev": 2.0}], "u_by_charge_in_hse06_ev": {"+1": -0.83, "0": 3.71}, "states_in_hse06": [{"charge": "+2", "unpaired_electrons": 0, "carriers": "on or beside the defect", "lowest_of_the_charges_tried_at_fermi_levels": "below 2.18 eV", "formation_energy_in_r2scan_ev": -0.05, "correction_included_in_hse06_ev": 0.75, "bonds_of_the_added_S": "O at 1.72, Hf at 2.54, Hf at 2.63 Å", "new_bonds_between_anions": ["O110–S112 at 1.72 Å"], "unpaired_electrons_tried_in_either_method": [0, 2], "starts": {"HSE06": 1, "r²SCAN": 16}, "largest_force_ev_per_angstrom": 0.024, "relaxed_positions_of_atoms_that_moved_over_0.15_angstrom": {"Al2": [2.86, 1.29, 9.15], "Al6": [5.53, 9.29, 7.1], "Al8": [2.73, 7.48, 4.69], "Al13": [7.9, 7.41, 3.15], "Al18": [4.67, 0.34, 0.96], "Al22": [0.66, 2.65, 10.56], "Hf29": [8.39, -0.27, 9.05], "Hf30": [0.67, 10.64, 7.33], "Hf35": [10.69, 8.07, 4.83], "Hf37": [1.31, 9.05, 10.78], "Hf38": [2.57, 10.11, 3.13], "Hf39": [0.45, 5.59, 0.76], "O48": [1.95, 6.92, 0.67], "O51": [9.37, 8.4, 3.26], "O52": [9.74, 9.64, 7.99], "O60": [3.96, 9.31, 7.88], "O61": [0.19, -0.17, 5.31], "O62": [10.01, 4.33, 5.09], "O65": [1.05, 4.38, 10.27], "O74": [2.53, 1.24, 7.33], "O75": [1.26, 8.79, 6.69], "O95": [10.04, 1.83, 9.35], "O99": [1.48, 10.44, 9.25], "O101": [5.94, 7.61, 7.24], "O103": [2.19, 1.98, 10.55], "O105": [1.49, 8.6, 3.78], "O108": [3.76, 8.95, 4.47], "O110": [8.36, 6.89, 5.04], "S112": [8.45, 8.33, 5.99]}}, {"charge": "+1", "unpaired_electrons": 1, "carriers": "on or beside the defect", "formation_energy_in_r2scan_ev": 1.53, "correction_included_in_hse06_ev": 0.21, "bonds_of_the_added_S": "Hf at 2.64, Hf at 2.73, Hf at 3.04 Å", "atoms_with_most_spin": [{"atom": "S112", "spin": 0.75}], "unpaired_electrons_tried_in_either_method": [1], "starts": {"HSE06": 2, "r²SCAN": 14}, "largest_force_ev_per_angstrom": 0.008, "relaxed_positions_of_atoms_that_moved_over_0.15_angstrom": {"Hf30": [0.63, 10.63, 7.21], "O52": [10.15, 9.77, 8.48], "O61": [0.06, -0.2, 5.31], "O75": [1.03, 8.66, 6.75], "O105": [1.35, 8.63, 3.92], "S112": [8.43, 8.88, 6.43]}}, {"charge": "0", "unpaired_electrons": 0, "lowest_of_the_charges_tried_at_fermi_levels": "above 2.18 eV and below 5.47 eV", "formation_energy_in_r2scan_ev": 2.55, "bonds_of_the_added_S": "Hf at 2.58, Hf at 2.71, Hf at 2.77, Hf at 2.83 Å", "unpaired_electrons_tried_in_either_method": [0], "starts": {"HSE06": 1, "r²SCAN": 11}, "largest_force_ev_per_angstrom": 0.009, "relaxed_positions_of_atoms_that_moved_over_0.15_angstrom": {"Hf30": [0.55, 10.58, 7.26], "O52": [10.35, 9.75, 8.81], "O75": [1.09, 8.66, 6.73], "O76": [8.25, 8.29, 9.54], "O89": [5.49, 2.09, 7.53], "O100": [7.96, 1.32, 7.45], "O106": [0.96, 7.88, 9.32], "S112": [8.73, 9.19, 6.6]}}, {"charge": "−1", "unpaired_electrons": 1, "carriers": "on or beside the defect", "lowest_of_the_charges_tried_at_fermi_levels": "above 5.47 eV", "formation_energy_in_r2scan_ev": 7.13, "correction_included_in_hse06_ev": 0.03, "bonds_of_the_added_S": "Hf at 2.57, Al at 2.62, Hf at 2.72, Hf at 2.85, Hf at 2.99 Å", "atoms_with_most_spin": [{"atom": "Hf41", "spin": 0.21, "from_the_added_atom_angstrom": 2.6, "bonds": "O at 2.02, O at 2.07, O at 2.15, O at 2.20, O at 2.20, O at 2.25, S at 2.57 Å"}, {"atom": "Hf30", "spin": 0.19, "from_the_added_atom_angstrom": 3.0, "bonds": "O at 2.06, O at 2.09, O at 2.10, O at 2.15, O at 2.16, O at 2.19, S at 2.99 Å"}, {"atom": "Hf35", "spin": 0.18, "from_the_added_atom_angstrom": 2.9, "bonds": "O at 2.12, O at 2.14, O at 2.18, O at 2.24, O at 2.24, O at 2.28, O at 2.38, S at 2.85 Å"}, {"atom": "O75", "spin": 0.1, "from_the_added_atom_angstrom": 3.9, "bonds": "Hf at 2.08, Al at 2.16, Hf at 2.16, Hf at 2.24 Å"}], "unpaired_electrons_tried_in_either_method": [1], "starts": {"HSE06": 2, "r²SCAN": 8}, "largest_force_ev_per_angstrom": 0.018, "relaxed_positions_of_atoms_that_moved_over_0.15_angstrom": {"Al6": [5.94, 9.22, 7.13], "O57": [10.33, 6.37, 6.7], "O61": [0.25, -0.18, 5.2], "O76": [8.24, 8.31, 9.57], "O89": [5.47, 2.06, 7.55], "O100": [7.96, 1.37, 7.46], "S112": [8.51, 9.21, 6.64]}}]}